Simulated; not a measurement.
{"series": "Wet etching by water, with 4 further water molecules: MH–H with two M′H₃ groups", "what_changes": "the elements M and M′", "about": "These values are gathered from the members' own records, and the series may have further members that aren't given here. A pair of members is compared in the methods that have both. The methods disagree on it if two put it in opposite orders, each by more than any stated margin, and it's otherwise too close to tell if one is within that margin. Signs are counted likewise. A percentage is null where the mean size is within the margin. Agreement between methods doesn't show that they're right.", "quantities": [{"quantity": "the free-energy barrier at 25 °C, in kJ/mol, as the largest rise from the separate reactants, their complex or an intermediate", "methods_and_checks": ["Each cluster is a free molecule, whose name gives the bond that breaks after a dash, or as atoms 1 and 2 of its SMILES, and one step's rate isn't a film's etch rate. The functionals' values are def2-TZVPD single points by PySCF 2.15.1, in SMD water unless another continuum is named, on B3LYP-D4's structures, which a learned potential proposed, and with B3LYP-D4's vibrations. Any CCSD(T) is Psi4 1.11's DLPNO, with MP2's correction to the basis limit and ωB97M-V's solvation. The separate reactants are the cluster alone, and the etchant with its waters, each at 1 mol/L but for water, which is pure. Every method's barrier is along the path whose top is the lowest found by ωB97M-V, though it may start from a minimum beside that path, and every method's highest free energy is on that same path, which needn't be the lowest by the other methods. These calculations missed their check against measurements. ωB97M-V's barriers are 13 kJ/mol (17%) off on average for molecules in water, and order 49 of 53 clearly different pairs rightly, but its differences are about as far off as the measured ones are large. Against films' etch rates it's 27 kJ/mol (30%) off for Si, Ge and their compounds, and 44 (54%) too low for metals' oxides. It orders only 24 of 35 clear pairs of films rightly, and wrongly makes nitride faster than silica in dilute HF, and Ge slower than Si in H₂O₂."], "members": [{"member": "SiH(SiH₃)₂–H", "note": "Associative.", "ωB97M-V": 123.9, "PBE0-D3(BJ)": 111.8, "r²SCAN-D4": 105.2, "LC-ωPBE-D3(BJ)": 121.9, "CCSD(T)": 141.4, "ωB97M-V in C-PCM": 136.2}, {"member": "GeH(GeH₃)₂–H", "note": "Direct.", "ωB97M-V": 189.9, "PBE0-D3(BJ)": 178.1, "r²SCAN-D4": 166.6, "LC-ωPBE-D3(BJ)": 189.7, "ωB97M-V in C-PCM": 205.6}], "agreement": {"margin": 4.0, "all methods": {"on_each_member's_sign": {"agree": 2, "disagree": 0}, "on_each_pair's_order": {"agree": 1, "disagree": 0}}, "PBE0-D3(BJ) against ωB97M-V": {"on_each_member's_sign": {"agree": 2, "disagree": 0}, "on_each_pair's_order": {"agree": 1, "disagree": 0}, "mean_difference": -12.0, "mean_absolute_difference_as_percent_of_the_mean_size": 7.6, "mean_absolute_difference_in_changes_between_members_as_percent_of_their_mean_size": 0.5}, "r²SCAN-D4 against ωB97M-V": {"on_each_member's_sign": {"agree": 2, "disagree": 0}, "on_each_pair's_order": {"agree": 1, "disagree": 0}, "mean_difference": -21.0, "mean_absolute_difference_as_percent_of_the_mean_size": 13.4, "mean_absolute_difference_in_changes_between_members_as_percent_of_their_mean_size": 7.0}, "LC-ωPBE-D3(BJ) against ωB97M-V": {"on_each_member's_sign": {"agree": 2, "disagree": 0}, "on_each_pair's_order": {"agree": 1, "disagree": 0}, "mean_difference": -1.1, "mean_absolute_difference_as_percent_of_the_mean_size": 0.7, "mean_absolute_difference_in_changes_between_members_as_percent_of_their_mean_size": 2.7}, "ωB97M-V in C-PCM against ωB97M-V": {"on_each_member's_sign": {"agree": 2, "disagree": 0}, "on_each_pair's_order": {"agree": 1, "disagree": 0}, "mean_difference": 14.0, "mean_absolute_difference_as_percent_of_the_mean_size": 8.9, "mean_absolute_difference_in_changes_between_members_as_percent_of_their_mean_size": 5.2}}}, {"quantity": "the path's highest free energy above the separate reactants at 25 °C, in kJ/mol", "methods_and_checks": ["Each cluster is a free molecule, whose name gives the bond that breaks after a dash, or as atoms 1 and 2 of its SMILES, and one step's rate isn't a film's etch rate. The functionals' values are def2-TZVPD single points by PySCF 2.15.1, in SMD water unless another continuum is named, on B3LYP-D4's structures, which a learned potential proposed, and with B3LYP-D4's vibrations. Any CCSD(T) is Psi4 1.11's DLPNO, with MP2's correction to the basis limit and ωB97M-V's solvation. The separate reactants are the cluster alone, and the etchant with its waters, each at 1 mol/L but for water, which is pure. Every method's barrier is along the path whose top is the lowest found by ωB97M-V, though it may start from a minimum beside that path, and every method's highest free energy is on that same path, which needn't be the lowest by the other methods. These calculations missed their check against measurements. ωB97M-V's barriers are 13 kJ/mol (17%) off on average for molecules in water, and order 49 of 53 clearly different pairs rightly, but its differences are about as far off as the measured ones are large. Against films' etch rates it's 27 kJ/mol (30%) off for Si, Ge and their compounds, and 44 (54%) too low for metals' oxides. It orders only 24 of 35 clear pairs of films rightly, and wrongly makes nitride faster than silica in dilute HF, and Ge slower than Si in H₂O₂."], "members": [{"member": "SiH(SiH₃)₂–H", "ωB97M-V": 123.9, "PBE0-D3(BJ)": 111.8, "r²SCAN-D4": 105.2, "LC-ωPBE-D3(BJ)": 121.9, "CCSD(T)": 141.4, "ωB97M-V in C-PCM": 136.2}, {"member": "GeH(GeH₃)₂–H", "ωB97M-V": 189.9, "PBE0-D3(BJ)": 178.1, "r²SCAN-D4": 166.6, "LC-ωPBE-D3(BJ)": 189.7, "ωB97M-V in C-PCM": 205.6}], "agreement": {"margin": 4.0, "all methods": {"on_each_member's_sign": {"agree": 2, "disagree": 0}, "on_each_pair's_order": {"agree": 1, "disagree": 0}}, "PBE0-D3(BJ) against ωB97M-V": {"on_each_member's_sign": {"agree": 2, "disagree": 0}, "on_each_pair's_order": {"agree": 1, "disagree": 0}, "mean_difference": -12.0, "mean_absolute_difference_as_percent_of_the_mean_size": 7.6, "mean_absolute_difference_in_changes_between_members_as_percent_of_their_mean_size": 0.5}, "r²SCAN-D4 against ωB97M-V": {"on_each_member's_sign": {"agree": 2, "disagree": 0}, "on_each_pair's_order": {"agree": 1, "disagree": 0}, "mean_difference": -21.0, "mean_absolute_difference_as_percent_of_the_mean_size": 13.4, "mean_absolute_difference_in_changes_between_members_as_percent_of_their_mean_size": 7.0}, "LC-ωPBE-D3(BJ) against ωB97M-V": {"on_each_member's_sign": {"agree": 2, "disagree": 0}, "on_each_pair's_order": {"agree": 1, "disagree": 0}, "mean_difference": -1.1, "mean_absolute_difference_as_percent_of_the_mean_size": 0.7, "mean_absolute_difference_in_changes_between_members_as_percent_of_their_mean_size": 2.7}, "ωB97M-V in C-PCM against ωB97M-V": {"on_each_member's_sign": {"agree": 2, "disagree": 0}, "on_each_pair's_order": {"agree": 1, "disagree": 0}, "mean_difference": 14.0, "mean_absolute_difference_as_percent_of_the_mean_size": 8.9, "mean_absolute_difference_in_changes_between_members_as_percent_of_their_mean_size": 5.2}}}, {"quantity": "the free energy of the whole reaction with the neutral reagent, between separate molecules with no explicit water at 25 °C, in kJ/mol", "methods_and_checks": ["Each cluster is a free molecule, whose name gives the bond that breaks after a dash, or as atoms 1 and 2 of its SMILES, and one step's rate isn't a film's etch rate. The functionals' values are def2-TZVPD single points by PySCF 2.15.1, in SMD water unless another continuum is named, on B3LYP-D4's structures, which a learned potential proposed, and with B3LYP-D4's vibrations. Any CCSD(T) is Psi4 1.11's DLPNO, with MP2's correction to the basis limit and ωB97M-V's solvation. The separate reactants are the cluster alone, and the etchant with its waters, each at 1 mol/L but for water, which is pure.", "Against eight measured equilibria, ωB97M-V's net reactions are 28 kJ/mol (109%) too favourable for the four in which HF replaces a borate's OH, and 6 (47%) off on average for the rest."], "members": [{"member": "SiH(SiH₃)₂–H", "ωB97M-V": -41.3, "PBE0-D3(BJ)": -34.7, "r²SCAN-D4": -45.9, "LC-ωPBE-D3(BJ)": -37.4, "CCSD(T)": -39.3, "ωB97M-V in C-PCM": -48.6}, {"member": "GeH(GeH₃)₂–H", "ωB97M-V": 6.4, "PBE0-D3(BJ)": 11.6, "r²SCAN-D4": 1.1, "LC-ωPBE-D3(BJ)": 10.6, "CCSD(T)": 9.6, "ωB97M-V in C-PCM": 5.1}], "agreement": {"margin": 4.0, "all methods": {"on_each_member's_sign": {"agree": 1, "disagree": 0, "too_close_to_tell": 1}, "on_each_pair's_order": {"agree": 1, "disagree": 0}}, "PBE0-D3(BJ) against ωB97M-V": {"on_each_member's_sign": {"agree": 2, "disagree": 0}, "on_each_pair's_order": {"agree": 1, "disagree": 0}, "mean_difference": 5.9, "mean_absolute_difference_as_percent_of_the_mean_size": 24.7, "mean_absolute_difference_in_changes_between_members_as_percent_of_their_mean_size": 2.9}, "r²SCAN-D4 against ωB97M-V": {"on_each_member's_sign": {"agree": 1, "disagree": 0, "too_close_to_tell": 1}, "on_each_pair's_order": {"agree": 1, "disagree": 0}, "mean_difference": -4.95, "mean_absolute_difference_as_percent_of_the_mean_size": 20.8, "mean_absolute_difference_in_changes_between_members_as_percent_of_their_mean_size": 1.5}, "LC-ωPBE-D3(BJ) against ωB97M-V": {"on_each_member's_sign": {"agree": 2, "disagree": 0}, "on_each_pair's_order": {"agree": 1, "disagree": 0}, "mean_difference": 4.05, "mean_absolute_difference_as_percent_of_the_mean_size": 17.0, "mean_absolute_difference_in_changes_between_members_as_percent_of_their_mean_size": 0.6}, "CCSD(T) against ωB97M-V": {"on_each_member's_sign": {"agree": 2, "disagree": 0}, "on_each_pair's_order": {"agree": 1, "disagree": 0}, "mean_difference": 2.6, "mean_absolute_difference_as_percent_of_the_mean_size": 10.9, "mean_absolute_difference_in_changes_between_members_as_percent_of_their_mean_size": 2.5}, "ωB97M-V in C-PCM against ωB97M-V": {"on_each_member's_sign": {"agree": 2, "disagree": 0}, "on_each_pair's_order": {"agree": 1, "disagree": 0}, "mean_difference": -4.3, "mean_absolute_difference_as_percent_of_the_mean_size": 18.0, "mean_absolute_difference_in_changes_between_members_as_percent_of_their_mean_size": 12.6}}}]}